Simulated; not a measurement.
{"material": "amorphous C₄₆Si₂₄H₁₉N₁₁ at 2.777 g/cm³", "nominal_atomic_percent": {"C": 46.0, "H": 19.0, "N": 11.0, "Si": 24.0}, "how_its_cells_were_made": "Learned potentials (NEPs) cooled 6 melts of about 113 atoms (starting temperature 4000 K) at 8.8 to 35 K/ps, at the stated density. Of several coolings of each, the amorphous one of lowest energy was annealed by the learned potential PET-MAD. The amorphous ones were 6 from NEP89. VASP, in r²SCAN+rVV10 without spin, then relaxed each glass's atoms at 0 K. Springs hindered gas molecules from forming while it was hot. The density is an input. So fast a quench leaves far more dangling bonds than a real film has, and the composition may really crystallise or unmix.", "cell": "Number 4 of 6. One cell's values scatter about the glass's.", "atoms_in_the_cell": {"C": 52, "H": 21, "N": 13, "Si": 27}, "structure": {"method": "A learned potential's quench, last relaxed in r²SCAN+rVV10 by our DFT code.", "cubic_cell_side_angstrom": 9.825, "positions_angstrom": {"C": [[1.04, 4.54, 1.35], [0.18, 6.88, 7.57], [9.43, 6.63, 1.5], [1.0, 8.88, 5.81], [3.13, 7.07, 7.46], [3.61, 8.67, 1.64], [3.52, 2.77, 1.15], [3.29, 5.98, 6.66], [2.01, 1.47, 9.31], [5.19, 2.69, 5.6], [7.06, 5.16, 5.96], [6.85, 8.88, 0.21], [3.04, 6.64, 8.93], [4.7, 9.33, 2.27], [6.33, 1.97, 1.04], [1.28, 8.39, 2.18], [8.96, 9.3, 1.65], [5.82, 7.42, 5.19], [2.8, 6.65, 3.04], [3.46, 5.95, 5.27], [4.29, 4.57, 3.4], [2.61, 7.82, 2.13], [5.55, 0.18, 4.56], [0.09, 8.09, 1.35], [3.88, 4.71, 4.8], [3.65, 5.54, 2.39], [3.32, 5.18, 9.1], [0.46, 6.25, 6.26], [0.47, 8.36, 9.77], [3.43, 7.11, 4.35], [1.09, 9.24, 3.22], [2.93, 0.69, 6.58], [4.39, 0.09, 9.3], [8.47, 9.06, 3.02], [6.44, 7.5, 0.89], [9.55, 8.97, 3.83], [8.53, 4.34, 7.69], [4.04, 7.47, 9.65], [5.04, 9.06, 3.57], [5.26, 6.9, 0.13], [7.26, 4.28, 7.09], [4.48, 2.82, 8.25], [2.39, 1.95, 0.81], [8.21, 9.59, 0.39], [4.87, 7.64, 4.06], [9.82, 8.21, 5.04], [9.09, 8.96, 9.1], [0.27, 5.59, 0.5], [9.46, 6.88, 5.16], [3.52, 8.84, 0.15], [6.13, 2.51, 2.55], [4.16, 3.73, 5.76]], "H": [[5.21, 7.0, 3.24], [5.36, 4.81, 3.42], [9.68, 0.28, 1.72], [5.03, 9.39, 8.61], [5.02, 9.07, 7.05], [9.75, 6.33, 2.5], [7.48, 8.73, 3.3], [1.81, 6.28, 3.32], [0.07, 7.94, 7.42], [4.47, 6.04, 1.89], [9.02, 6.52, 7.9], [2.81, 7.91, 4.77], [6.03, 7.81, 1.86], [9.45, 9.68, 8.37], [6.79, 7.16, 4.77], [5.47, 6.67, 5.86], [7.06, 7.01, 7.99], [7.03, 6.13, 6.45], [1.48, 6.41, 5.95], [6.12, 5.0, 5.45], [1.05, 4.87, 2.4]], "N": [[9.48, 4.15, 4.95], [7.49, 5.37, 3.15], [7.55, 9.3, 6.81], [1.45, 1.77, 1.82], [9.31, 2.67, 9.77], [3.38, 1.66, 3.77], [7.18, 1.74, 8.12], [7.54, 4.64, 0.8], [9.78, 1.41, 7.16], [0.82, 1.75, 4.57], [8.82, 2.82, 2.69], [7.89, 1.8, 5.19], [1.46, 3.67, 7.46]], "Si": [[6.06, 9.0, 6.02], [5.58, 0.29, 0.83], [1.89, 9.37, 9.28], [8.12, 1.11, 6.8], [1.83, 1.09, 3.37], [0.71, 2.38, 8.36], [7.78, 1.6, 9.75], [8.38, 5.49, 4.65], [3.29, 4.22, 7.49], [6.38, 1.81, 4.32], [5.25, 5.2, 9.23], [6.03, 2.89, 7.36], [2.34, 8.74, 7.03], [7.53, 8.38, 8.32], [7.66, 6.21, 1.59], [0.18, 4.48, 6.58], [4.26, 2.81, 2.83], [2.86, 4.58, 0.96], [5.04, 3.05, 0.14], [1.13, 0.83, 5.99], [8.78, 4.42, 9.45], [1.14, 6.74, 9.13], [0.23, 2.91, 1.54], [3.53, 1.32, 8.23], [4.09, 1.21, 5.27], [7.42, 3.83, 2.34], [9.21, 2.6, 4.38]]}}, "density": {"method": "It's an input.", "g_per_cm3": 2.78}, "pressure": {"method": "The static pressure at that density, in r²SCAN+rVV10 by our DFT code.", "known_error": "It was within 1.5 GPa of VASP's in 19 films. It depends on the quench, and isn't a prediction of a deposited film's stress.", "caution": "Some of these results are doubtful; see the notes after them.", "gpa": 10.2, "notes_on_the_results": {"caution": ["At this density the quenched network is strongly compressed, so the values below aren't those of a film that is free of stress."]}}, "thermal_conductivity": {"method": "Calculated by the harmonic theory of Allen and Feldman, in r²SCAN+rVV10 without spin, by our plane-wave PAW DFT code. That relaxed the cell's atoms again at its volume, to 0.003 eV/Å, and found its force constants by perturbation theory, at 500 eV and the k-point (¼, ¼, ¼). They were interpolated to 4×4×4 wavevectors. The long-ranged forces of the Born charges are left out in this cell, where the filled and empty levels at that k-point, which may be a defect's, lie within 0.5 eV, and the levels there are smeared by 0.05 eV. A mode's diffusivity sums its couplings to the others by the heat flux, and we gave that sum's delta function a Gaussian's standard deviation of 2.2 meV, which is four spacings of the lower half of the modes. The modes have Bose–Einstein statistics, and the structure is frozen at every temperature. Anharmonicity, the long free paths of sound waves, any electrons' heat and a film's interfaces are left out.", "known_error": "It failed its check, and can read far too low. For 17 films of silicon nitride, silicon and carbon at room temperature, it gave a median 0.7 of the measured value, and 0.4 to 1.0 for eight in ten. It told them apart no better than one constant does. Hydrogenated silicon came out at a third of the measured value, and a bulk diamond-like carbon at under a tenth. Three carbon films read 0.8 to 1.5 at room temperature, and 0.4 to 0.9 at 100 K.", "cautions": ["Some of these results are doubtful; see the notes after them."], "at_300_k_w_per_m_k": 1.3, "along_x_y_and_z_at_300_k_w_per_m_k": [1.15, 1.23, 1.53], "by_temperature_w_per_m_k": {"100 K": 0.478, "150 K": 0.782, "200 K": 1.01, "250 K": 1.18, "300 K": 1.3, "400 K": 1.46, "500 K": 1.56, "600 K": 1.62}, "notes_on_the_results": {"cautions": ["In this cell, halving or doubling the Gaussian changes the value at 100 K by 23%."]}}, "run_times": ["r²SCAN+rVV10 relaxation, perturbation theory and Allen–Feldman sums in our DFT code (113 atoms): 436 s on 16 vCPUs (AMD EPYC)."]}